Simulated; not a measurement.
{"formula": "Ag2MnSnS4", "space_group": "I-42m", "property": "effective masses", "method": {"name": "r²SCAN without spin–orbit coupling or phonons, as the bare bands' conductivity masses, averaged over each edge's carriers at 300 K", "program": "The DFT code and BoltzTraP2 26.3.1", "known_error": "We have no test on magnets, whose masses depend strongly on the functional."}, "notes": ["A carrier's mass is the harmonic mean over directions.", "The distance to the next band is the least at one k-point, among the states within 0.1 eV of the edge.", "The masses are averaged over magnetic domains.", "The moments are held in their order, which a real crystal may have lost at 300 K. Another order, even of nearly the same energy, can halve or double a heavy mass.", "The remaining notes are on the crystal's structure and ground state.", "r²SCAN can choose the wrong magnetic order, or give one to a crystal that really has none."], "caution": "Some of these results are doubtful; see the notes after them.", "structure": {"cell": {"a": 5.613, "c": 11.971}, "sites": [["Ag", "4d", 0, 0.5, 0.25], ["Mn", "2a", 0, 0, 0], ["Sn", "2b", 0, 0, 0.5], ["S", "8i", 0.2502, 0.2502, 0.1165]], "relaxed_in": "r²SCAN", "starting_structure": "a calculated one from the Alexandria database"}, "values": {"electron_mass_mₑ": 0.26, "electron_masses_by_direction_mₑ": {"in the ab plane": 0.24, "along c": 0.31}, "electron_density_of_states_mass_mₑ": 0.24, "effective_density_of_conduction_states_at_300_K_per_cm3": 3e+18, "distance_to_the_next_conduction_band_of_its_spin_eV": 1.31, "hole_mass_mₑ": 1.7, "hole_masses_by_direction_mₑ": {"in the ab plane": 1.9, "along c": 1.4}, "hole_density_of_states_mass_mₑ": 2.7, "effective_density_of_valence_states_at_300_K_per_cm3": 1.1e+20, "distance_to_the_next_valence_band_of_its_spin_eV": 0.0}, "ground_state": {"method": "r²SCAN", "program": "dft", "energy_above_hull_meV_per_atom": 13, "magnetic_order": "antiferromagnetic"}, "notes_on_the_results": {"notes": ["The gap of these bands, 0.83 eV, is well under HSE06's, 1.53, so a light band's mass is probably too light.", "The magnetic cell is twice as large as the crystal's primitive cell. That folds the bands, so the next band can be the same one, brought from another wavevector.", "The remaining notes are on the crystal's structure and ground state.", "The crystal lies 13 meV per atom above another structure of this formula, one built by analogy with a form of Ag₂ZnSnS₄, in space group I-4.", "Without a U, the gap in r²SCAN of a compound with moments on an open d shell can be several times too narrow."]}, "run_times": {"this_property": ["r²SCAN single point with band energies, 6 runs (16 atoms, 128 k-points, spin-polarised): from 36 s (bands at 46 k-points) to 1.9 min (bands at 320 k-points) on 16 vCPUs (AMD EPYC), summing to 8.2 min.", "BoltzTraP2, band interpolation and Boltzmann transport (16 atoms, 8 bands, 714 irreducible k-points): 19 s on 4 vCPUs (Intel Xeon).", "Together these used 2.2 vCPU-hours."]}}